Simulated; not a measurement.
{"formula": "ScSI", "space_group": "Pmmn", "property": "the band gap in the modified Becke–Johnson potential, a semilocal stand-in for a hybrid", "method": {"name": "the mBJ potential, starting from the crystal as relaxed in r²SCAN+rVV10", "program": "VASP 6.6.1", "run_in": "mBJ", "in_general": "Tran and Blaha's potential (2009) is made for gaps. It is self-consistent on the ground state's structure and magnetic order, without spin–orbit coupling. In our tests against measured gaps, it erred by 0.2 eV without bias for 29 common s–p semiconductors, where r²SCAN was 0.55 too low. mBJ averaged 0.7 too low for wide-gap insulators, 0.4 for empty d shells and 1.3 for copper(I). Open d shells can be far off. VASP gives the potential and its levels, and our own scripts find the band edges.", "caveats": ["The authors of mBJ fitted its two parameters to the measured band gaps of 23 solids, and this crystal may have been among them."]}, "structure": {"origin_choice": 2, "cell": {"a": 3.901, "b": 5.07, "c": 8.939}, "sites": [["Sc", "2a", 0.25, 0.25, 0.1122], ["S", "2b", 0.25, 0.75, 0.0767], ["I", "2b", 0.25, 0.75, 0.6512]], "relaxed_in": "r²SCAN+rVV10", "starting_structure": "a calculated one, made by putting other elements into a structure from the Materials Project or the Crystallography Open Database and relaxing it with the learned potential PET-OMat"}, "values": {"band_gap_in_mBJ_in_eV": 2.16, "excess_of_the_least_direct_gap_over_the_band_gap_in_mBJ_in_eV": 0.05}, "notes_on_the_results": {"notes": ["Band gap in mBJ, by VASP, on the structure that r²SCAN+rVV10 gave: 2.16 eV, indirect, from Γ to a point near k = (0.45, 0.11, 0.04). The least direct gap is 2.22 eV, at Γ. Here k is in the reciprocal axes of the conventional cell.", "The potential's strength c, which follows from the cell's mean of |∇ρ|/ρ, is 1.26. Becke and Johnson's own potential has c = 1.", "Band gap in r²SCAN+rVV10 itself, by our DFT code in the ground state: 1.99 eV, indirect, from Γ to a point near k = (0.17, 0, 0.5)."]}, "run_times": {"this_calculation": ["VASP, mBJ ground state and band-edge search (6 atoms, 60 k-points): 1.7 min on 16 vCPUs (AMD EPYC)."]}}